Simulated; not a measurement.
{"material": "amorphous InGaZnO₄", "defect": "P in place of Ga", "method": "These results are calculated by density functional theory, in the hybrid HSE06 unless a key names another functional. The film is modelled by 6 periodic cells, with no surface, which were chosen from 8 for a low energy and a wide gap. First the learned potential PET-MAD-S 1.6 quenched them from the melt at about 60 K/ps, with springs to keep hot anions from pairing. r²SCAN then aged each by keeping whichever of over 100 local disturbances lowered it, and r²SCAN+rVV10 relaxed it to zero stress. Plain r²SCAN then relaxed its atoms once more. Each site is a random Ga atom of a cell. The film only relaxes about the defect, and isn't melted or annealed with it, so an impurity that was there during growth may be bonded otherwise. Our plane-wave PAW DFT code relaxed each charge at fixed volume and spin, first in r²SCAN (500 eV) from distorted starts and from the neighbouring charges' structures, and then in HSE06 (450 eV) from the best of those, at the k-point (¼, ¼, ¼), with Γ too for the band edges. Spin–orbit coupling and zero-point motion are left out. Charged cells have Kumagai and Oba's correction, and vertical levels that of Gake et al., both in our own code, with the film's dielectric constants from perturbation theory in r²SCAN, at Γ in one to three of its cells.", "known_error": "In our tests, mostly on vacancies, H and main-group guests in oxides and nitrides, a site's thermodynamic level in HSE06 moved by 0.05 eV in VASP at the same structures (root mean square), by 0.2 in a cell four times as large, and by 0.2 with 60% more starts, which moved a mean of six sites by 0.1. Most hardly moved, and a few by 1 eV or more. Those starts moved HSE06's vertical levels by 0.4 eV, and formation energies in both HSE06 and r²SCAN by 0.2, apart from two sites in Si₃N₄. Where we compared them, HSE06's gaps of such cells lay from about 1.5 eV under measured ones (SiO₂ and AlN) to about 1 over (Nb₂O₅), so whether a level near an edge is in a real film's gap isn't settled.", "check_against_measurements": "In HSE06, eleven vertical levels in amorphous oxides were 0.9 eV from measured absorption, photoemission and detrapping energies (root mean square), which misses our bar of 0.6, though an absorption also has the attraction that these leave out. The error in a change was 1.2 eV, against 2.1 for predicting none. HSE06's thermodynamic levels in two silicate glasses failed against redox potentials in melts: under 80% of pairs were in order, and changes were worse than predicting none. A melt compensates each charge and these cells don't, and the errors follow the defect's charge, by about 1 eV for each unit.", "definitions": "A level is the Fermi level at which two relaxed charges are equal in energy, whatever barrier lies between them. A vertical level keeps the atoms of its first charge, and has no attraction between electron and hole. Each method's edges are its own highest filled and lowest empty levels of the same cell with nothing added. They can be tail states, and they and the film's own traps can lie on the miscoordinated atoms that a fast quench leaves. U is the level at which a charge gains an electron less that at which it loses one. It is given only at sites where every carrier is on or beside the defect, and the spin on the P changes in both steps with no bond between anions made or broken, so its mean needn't be the difference of the mean levels. A carrier counts as spread if under about half of it lies in a sphere of 15 atoms' volume. So small a cell can't hold a shallow, hydrogen-like state. A state with no unpaired electron is spin-restricted. Each method has its own state of each charge, which is the lowest that it found, except that one with a spread carrier has to be 0.7 eV lower to count, and one with a carrier trapped elsewhere 0.5 eV. Charges that weren't tried can be lower, as the film itself can trap further carriers. A bond is any contact within 0.45 Å of the covalent radii's sum that no third atom bridges at over 80°. Formation energies have the Fermi level at the method's own valence edge, and exchange atoms with black P and α-Ga. They leave out what the glass itself gained, where undoing the defect shows a gain. If the P held all the change, its formal valence would be the charge plus 3. An atom's spin or share is that in its Voronoi cell.", "charges_tried": ["+2", "+1", "0", "−1"], "site": "4 of 6", "place_angstrom": [9.52, 4.23, 11.1], "bonds_of_the_Ga_that_was_there_in_r2scan": "O at 1.80, O at 1.83, O at 1.84, O at 1.89 Å", "the_host_cells_atoms_by_number_of_bonds_in_r2scan": {"Ga": {"4": 9, "5": 5, "6": 1}, "In": {"5": 5, "6": 10}, "O": {"3": 24, "4": 36}, "Zn": {"4": 11, "5": 4}}, "structure_before_relaxing_made_from_the_r2scan_host": {"lattice_angstrom": [[10.903, -0.011, -0.027], [-0.012, 10.698, -0.102], [-0.027, -0.1, 10.955]], "positions_angstrom": {"Ga1": [5.69, 5.49, 4.15], "Ga2": [9.83, 1.01, 4.79], "Ga3": [4.11, -0.54, 3.29], "Ga4": [3.78, 9.61, 0.17], "Ga5": [2.34, 6.7, 9.95], "Ga6": [9.78, 8.36, 5.24], "Ga7": [8.16, 7.44, -0.08], "Ga8": [10.02, 4.22, 5.88], "Ga9": [1.46, 1.82, 6.13], "Ga10": [1.55, 4.39, 7.52], "Ga11": [-0.01, 6.71, 0.47], "Ga12": [7.14, 2.9, 5.71], "Ga13": [5.01, 8.21, 5.47], "Ga14": [5.27, 1.11, 8.09], "In15": [8.59, 1.51, 8.51], "In16": [2.72, 9.09, 8.07], "In17": [6.26, 4.55, 12.26], "In18": [7.21, 10.22, 10.59], "In19": [3.75, 6.66, 1.92], "In20": [1.58, 0.93, 1.96], "In21": [7.14, 10.53, 5.3], "In22": [9.68, 1.56, 0.81], "In23": [7.26, 4.57, 8.95], "In24": [11.16, 9.44, 10.3], "In25": [0.88, 8.36, 2.6], "In26": [9.12, 5.59, 3.28], "In27": [4.13, 5.8, 7.1], "In28": [4.2, 4.17, -1.23], "In29": [3.87, 2.98, 3.33], "O30": [9.85, 7.59, 10.16], "O31": [3.21, 2.49, 10.66], "O32": [10.76, 5.06, 7.33], "O33": [8.02, 0.63, 1.49], "O34": [9.54, 3.87, 1.92], "O35": [7.96, 1.67, 4.49], "O36": [6.08, 3.6, 10.45], "O37": [9.01, 0.54, 6.68], "O38": [3.69, 0.23, 8.37], "O39": [5.23, 7.38, 3.78], "O40": [9.3, 10.7, 9.89], "O41": [10.69, 9.85, 1.39], "O42": [1.63, 2.57, 7.81], "O43": [3.7, 7.79, 6.78], "O44": [4.45, 4.93, 2.85], "O45": [3.91, 9.66, 4.97], "O46": [2.21, 10.51, 0.02], "O47": [7.72, 8.63, 1.25], "O48": [5.56, 3.63, 4.93], "O49": [2.52, 4.99, 6.0], "O50": [9.61, 8.48, 7.1], "O51": [2.04, 9.99, 3.12], "O52": [8.32, 4.37, 5.25], "O53": [5.74, 2.71, 2.07], "O54": [2.07, 6.73, 3.03], "O55": [0.3, 5.04, -0.19], "O56": [-0.04, 4.95, 4.36], "O57": [3.71, 8.11, 9.82], "O58": [3.05, 5.4, 11.16], "O59": [10.59, 1.43, 3.07], "O60": [8.25, 6.23, 7.98], "O61": [0.65, 8.06, 4.85], "O62": [8.11, 5.48, 10.88], "O63": [6.79, 0.59, 8.94], "O64": [1.24, 7.59, 8.7], "O65": [5.65, 6.68, 0.85], "O66": [0.68, 2.01, 0.3], "O67": [3.73, 1.06, 2.41], "O68": [1.96, 3.17, 2.44], "O69": [5.79, 6.15, 5.9], "O70": [6.55, 8.85, 6.33], "O71": [7.79, 3.18, 7.49], "O72": [5.41, 5.67, 8.77], "O73": [10.7, 2.55, 5.58], "O74": [2.7, 5.26, 8.66], "O75": [1.02, 10.36, 8.58], "O76": [4.71, 2.93, 8.02], "O77": [8.9, 2.84, 10.13], "O78": [7.13, 5.43, 2.98], "O79": [0.73, 0.15, 5.84], "O80": [7.06, 8.27, 9.62], "O81": [9.15, 9.87, 4.26], "O82": [2.93, 2.13, 5.09], "O83": [6.08, 10.27, 3.39], "O84": [8.66, 7.05, 4.75], "O85": [10.09, 7.01, 2.05], "O86": [5.94, 1.32, 6.31], "O87": [4.17, 8.82, 1.79], "O88": [1.47, 7.77, 0.44], "O89": [5.23, 10.69, 0.02], "Zn90": [7.69, 8.19, 7.76], "Zn91": [10.29, 6.86, 8.16], "Zn92": [1.55, 6.1, 4.72], "Zn93": [0.2, 3.35, 3.21], "Zn94": [1.78, 3.77, 0.58], "Zn95": [10.51, 10.23, 7.29], "Zn96": [5.43, 7.18, 9.97], "Zn97": [4.33, 2.7, 6.2], "Zn98": [8.96, 9.74, 2.29], "Zn99": [1.98, 9.57, 5.04], "Zn100": [7.74, 6.07, 6.13], "Zn101": [6.83, 1.35, 2.84], "Zn102": [2.18, 1.23, 9.48], "Zn103": [4.72, 1.74, 0.7], "Zn104": [6.16, 8.3, 2.34], "P105": [9.52, 4.23, 11.1]}}, "gap_in_hse06_ev": 2.78, "gap_in_r2scan_ev": 1.63, "levels": [{"charges": "+2/+1", "above_valence_edge_in_hse06_ev": 3.16, "below_conduction_edge_in_hse06_ev": -0.38, "notes_on_hse06": ["Here it lies above the conduction edge, so charge +1 is at best metastable.", "Here a carrier lies mainly on the film's atoms beyond the defect's first neighbours at charge +1, in a trap that the film has anyway or that the defect made."]}, {"charges": "+1/0", "above_valence_edge_in_hse06_ev": 3.11, "below_conduction_edge_in_hse06_ev": -0.32, "notes_on_hse06": ["Here it lies above the conduction edge, so charge 0 is at best metastable.", "Here a carrier lies mainly on the film's atoms beyond the defect's first neighbours at charge +1 and 0, in a trap that the film has anyway or that the defect made."]}, {"charges": "0/−1", "above_valence_edge_in_hse06_ev": null, "below_conduction_edge_in_hse06_ev": null, "notes_on_hse06": ["Here there is no value, as a carrier is spread over the cell at charge −1."]}, {"charges": "+2/0", "above_valence_edge_in_hse06_ev": 3.14, "below_conduction_edge_in_hse06_ev": -0.35, "above_valence_edge_in_r2scan_ev": 2.22, "notes_on_hse06": ["Here it lies above the conduction edge, so charge 0 is at best metastable.", "Here a carrier lies mainly on the film's atoms beyond the defect's first neighbours at charge 0, in a trap that the film has anyway or that the defect made."]}], "states_in_hse06": [{"charge": "+2", "unpaired_electrons": 0, "lowest_of_the_charges_tried_at_fermi_levels": "throughout the gap", "formation_energy_in_r2scan_ev": -4.93, "correction_included_in_hse06_ev": 0.35, "bonds_of_the_added_P": "O at 1.53, O at 1.54, O at 1.55, O at 1.56 Å", "unpaired_electrons_tried_in_either_method": [0], "starts": {"HSE06": 1, "r²SCAN": 8}, "largest_force_ev_per_angstrom": 0.042, "relaxed_positions_of_atoms_that_moved_over_0.15_angstrom": {"Ga3": [4.02, -0.69, 3.43], "Ga5": [2.17, 6.68, 10.0], "Ga7": [7.03, 7.25, 0.11], "Ga11": [-0.91, 6.82, 0.19], "Ga13": [5.12, 8.08, 5.57], "In17": [6.74, 4.25, 12.13], "In19": [3.91, 6.58, 1.93], "In20": [1.65, 0.82, 2.12], "In21": [7.17, 10.53, 5.45], "In22": [9.68, 1.28, 1.12], "In23": [7.47, 4.74, 8.93], "In25": [0.89, 8.16, 2.35], "In26": [9.07, 5.82, 3.33], "In27": [4.11, 5.63, 7.08], "In28": [4.37, 4.25, -1.17], "O30": [9.66, 7.95, 9.79], "O33": [7.91, 0.47, 1.62], "O34": [9.1, 3.52, 1.11], "O36": [6.33, 3.56, 10.28], "O40": [9.26, 11.04, 10.02], "O41": [10.61, 9.98, 1.35], "O43": [4.09, 7.77, 7.2], "O44": [4.29, 4.89, 3.07], "O45": [3.76, 9.33, 5.05], "O46": [2.13, 10.6, 0.16], "O47": [7.45, 8.62, 1.26], "O51": [1.98, 9.8, 3.09], "O55": [-0.07, 5.09, -0.01], "O56": [-0.12, 4.98, 4.2], "O57": [3.52, 8.14, 9.95], "O61": [0.54, 7.94, 4.73], "O62": [8.22, 5.8, 10.87], "O64": [1.32, 7.49, 8.51], "O65": [5.65, 6.26, 0.76], "O66": [0.26, 2.67, 0.12], "O67": [3.76, 0.95, 2.56], "O68": [1.99, 2.97, 2.4], "O73": [10.77, 2.61, 5.42], "O76": [4.55, 2.86, 8.08], "O77": [9.31, 3.45, 9.54], "O78": [7.2, 5.19, 2.96], "O80": [6.77, 8.33, 9.61], "O83": [5.97, 10.29, 3.63], "O84": [8.51, 7.19, 4.71], "O85": [9.86, 7.23, 2.0], "O88": [0.99, 7.65, 0.27], "Zn90": [7.89, 8.26, 7.97], "Zn93": [0.46, 3.29, 3.5], "Zn94": [2.03, 3.88, 0.69], "Zn96": [5.14, 7.6, 8.92], "Zn98": [8.93, 9.43, 2.27], "Zn99": [1.82, 9.41, 4.99], "Zn102": [2.36, 1.35, 9.25], "Zn104": [6.17, 8.57, 2.64], "P105": [10.05, 3.65, 10.87]}}, {"charge": "+1", "unpaired_electrons": 1, "carriers": "some trapped elsewhere in the film", "correction_included_in_hse06_ev": 0.22, "bonds_of_the_added_P": "O at 1.53, O at 1.54, O at 1.55, O at 1.56 Å", "shortest_new_or_shortened_unbridged_contacts_between_the_films_cations": ["In16–Zn99 at 2.87 Å"], "atoms_with_most_spin": [{"atom": "In16", "spin": 0.26, "from_the_added_atom_angstrom": 6.9, "bonds": "O at 2.14, O at 2.17, O at 2.18, O at 2.26, O at 2.42, Zn at 2.87 Å"}, {"atom": "Zn99", "spin": 0.16, "from_the_added_atom_angstrom": 7.8, "bonds": "O at 1.99, O at 2.00, O at 2.00, O at 2.02, In at 2.87 Å"}], "unpaired_electrons_tried_in_either_method": [1], "starts": {"HSE06": 2, "r²SCAN": 19}, "largest_force_ev_per_angstrom": 0.021, "relaxed_positions_of_atoms_that_moved_over_0.15_angstrom": {"Ga3": [4.02, -0.69, 3.43], "Ga5": [2.19, 6.71, 10.02], "Ga7": [7.04, 7.25, 0.1], "Ga11": [-0.89, 6.83, 0.22], "Ga13": [5.16, 8.05, 5.56], "In16": [2.59, 9.08, 7.89], "In17": [6.76, 4.25, 12.12], "In19": [3.92, 6.58, 1.94], "In20": [1.65, 0.79, 2.16], "In22": [9.7, 1.28, 1.11], "In23": [7.47, 4.75, 8.94], "In25": [0.91, 8.18, 2.41], "In26": [9.09, 5.83, 3.33], "In27": [4.16, 5.6, 7.08], "In28": [4.38, 4.26, -1.16], "O30": [9.65, 7.96, 9.83], "O33": [7.93, 0.46, 1.64], "O34": [9.11, 3.51, 1.1], "O36": [6.34, 3.55, 10.28], "O39": [5.4, 7.3, 3.78], "O40": [9.22, 11.07, 10.03], "O41": [10.63, 9.99, 1.36], "O43": [4.14, 7.72, 7.18], "O44": [4.32, 4.88, 3.07], "O45": [3.84, 9.3, 5.03], "O46": [2.15, 10.6, 0.2], "O47": [7.46, 8.62, 1.25], "O51": [1.99, 9.81, 3.18], "O55": [-0.06, 5.1, 0.01], "O56": [-0.1, 4.99, 4.2], "O57": [3.52, 8.14, 9.91], "O61": [0.53, 7.93, 4.7], "O62": [8.23, 5.8, 10.88], "O65": [5.67, 6.25, 0.77], "O66": [0.28, 2.68, 0.12], "O67": [3.77, 0.95, 2.57], "O68": [2.0, 2.97, 2.4], "O70": [6.69, 8.78, 6.39], "O73": [10.78, 2.64, 5.42], "O75": [0.98, 10.46, 8.68], "O77": [9.33, 3.47, 9.54], "O78": [7.24, 5.15, 2.96], "O79": [0.64, 0.2, 5.72], "O80": [6.77, 8.34, 9.6], "O83": [5.99, 10.3, 3.61], "O84": [8.52, 7.19, 4.73], "O85": [9.86, 7.25, 2.02], "O88": [1.02, 7.65, 0.32], "Zn90": [7.9, 8.27, 7.96], "Zn93": [0.48, 3.3, 3.5], "Zn94": [2.04, 3.87, 0.69], "Zn96": [5.12, 7.64, 8.9], "Zn98": [8.95, 9.42, 2.27], "Zn99": [1.85, 9.38, 5.13], "Zn102": [2.34, 1.31, 9.29], "Zn104": [6.17, 8.59, 2.63], "P105": [10.06, 3.65, 10.87]}}, {"charge": "0", "unpaired_electrons": 0, "carriers": "some trapped elsewhere in the film", "formation_energy_in_r2scan_ev": -0.49, "bonds_of_the_added_P": "O at 1.52, O at 1.54, O at 1.55, O at 1.55 Å", "shortest_new_or_shortened_unbridged_contacts_between_the_films_cations": ["In16–Zn99 at 2.55 Å"], "trapped_pairs": [{"what": "a pair of electrons", "mainly_on": [{"atom": "In16", "share": 0.24, "from_the_added_atom_angstrom": 7.0, "bonds": "O at 2.18, O at 2.23, O at 2.24, O at 2.45, Zn at 2.55 Å"}, {"atom": "Zn99", "share": 0.16, "from_the_added_atom_angstrom": 7.9, "bonds": "O at 2.00, O at 2.05, O at 2.10, O at 2.10, In at 2.55 Å"}]}], "other_minima": [{"uncorrected_energy_over_this_in_hse06_ev": 0.62, "unpaired_electrons": 2, "carriers": "some away from the defect"}], "unpaired_electrons_tried_in_either_method": [0, 2], "starts": {"HSE06": 2, "r²SCAN": 39}, "largest_force_ev_per_angstrom": 0.039, "relaxed_positions_of_atoms_that_moved_over_0.15_angstrom": {"Ga1": [5.78, 5.34, 4.08], "Ga3": [4.02, -0.71, 3.44], "Ga7": [7.03, 7.24, 0.1], "Ga11": [-0.9, 6.82, 0.22], "Ga13": [5.2, 8.02, 5.55], "In15": [8.46, 1.6, 8.53], "In16": [2.51, 9.14, 7.63], "In17": [6.77, 4.22, 12.12], "In19": [3.94, 6.56, 1.93], "In20": [1.63, 0.75, 2.17], "In21": [7.16, 10.53, 5.45], "In22": [9.71, 1.26, 1.07], "In23": [7.47, 4.76, 8.94], "In24": [11.27, 9.31, 10.27], "In25": [0.91, 8.16, 2.44], "In26": [9.08, 5.85, 3.33], "In27": [4.16, 5.63, 7.1], "In28": [4.38, 4.23, -1.17], "O30": [9.67, 7.97, 9.84], "O32": [10.84, 5.17, 7.22], "O33": [7.95, 0.45, 1.65], "O34": [9.1, 3.49, 1.06], "O36": [6.34, 3.53, 10.27], "O38": [3.7, 0.1, 8.5], "O39": [5.48, 7.26, 3.77], "O40": [9.12, 11.12, 10.03], "O41": [10.66, 9.99, 1.32], "O43": [4.19, 7.72, 7.19], "O44": [4.32, 4.87, 3.07], "O45": [3.91, 9.25, 5.0], "O46": [2.19, 10.52, 0.24], "O47": [7.47, 8.61, 1.24], "O48": [5.62, 3.5, 4.9], "O50": [9.7, 8.6, 7.03], "O51": [1.99, 9.79, 3.24], "O54": [2.19, 6.66, 2.96], "O55": [-0.07, 5.1, 0.01], "O56": [-0.1, 5.01, 4.16], "O57": [3.62, 8.0, 10.08], "O60": [8.36, 6.33, 7.91], "O61": [0.47, 7.9, 4.62], "O62": [8.23, 5.8, 10.87], "O65": [5.7, 6.21, 0.79], "O66": [0.28, 2.68, 0.09], "O67": [3.75, 0.93, 2.57], "O68": [1.98, 2.94, 2.39], "O69": [5.77, 6.0, 5.85], "O70": [6.73, 8.75, 6.38], "O71": [7.63, 3.2, 7.5], "O73": [10.77, 2.69, 5.4], "O75": [0.88, 10.59, 8.75], "O76": [4.54, 2.87, 8.06], "O77": [9.33, 3.48, 9.5], "O78": [7.27, 5.07, 2.97], "O79": [0.54, 0.27, 5.65], "O80": [6.78, 8.33, 9.6], "O83": [6.01, 10.31, 3.6], "O84": [8.5, 7.19, 4.73], "O85": [9.84, 7.26, 2.01], "O88": [1.03, 7.59, 0.38], "Zn90": [7.92, 8.28, 7.98], "Zn91": [10.39, 7.0, 8.1], "Zn93": [0.46, 3.3, 3.47], "Zn94": [2.04, 3.83, 0.68], "Zn96": [5.12, 7.67, 8.9], "Zn98": [8.96, 9.42, 2.25], "Zn99": [1.82, 9.35, 5.18], "Zn102": [2.3, 1.28, 9.27], "Zn103": [4.6, 1.65, 0.74], "Zn104": [6.19, 8.6, 2.64], "P105": [10.05, 3.65, 10.84]}}, {"charge": "−1", "unpaired_electrons": 1, "carriers": "some spread over the cell", "bonds_of_the_added_P": "O at 1.53, O at 1.54, O at 1.55, O at 1.56 Å", "shortest_new_or_shortened_unbridged_contacts_between_the_films_cations": ["In16–Zn99 at 2.52 Å"], "atoms_with_most_spin": [{"atom": "In16", "spin": 0.04, "from_the_added_atom_angstrom": 7.0, "bonds": "O at 2.17, O at 2.22, O at 2.25, O at 2.49, Zn at 2.52 Å"}], "unpaired_electrons_tried_in_either_method": [1], "starts": {"HSE06": 1, "r²SCAN": 32}, "largest_force_ev_per_angstrom": 0.021, "relaxed_positions_of_atoms_that_moved_over_0.15_angstrom": {"Ga1": [5.78, 5.34, 4.08], "Ga3": [4.02, -0.7, 3.44], "Ga7": [7.02, 7.24, 0.1], "Ga8": [10.07, 4.36, 5.82], "Ga11": [-0.9, 6.83, 0.21], "Ga13": [5.2, 8.02, 5.55], "In15": [8.44, 1.6, 8.52], "In16": [2.49, 9.13, 7.61], "In17": [6.78, 4.21, 12.11], "In19": [3.94, 6.56, 1.92], "In20": [1.62, 0.75, 2.16], "In22": [9.72, 1.26, 1.07], "In23": [7.47, 4.76, 8.92], "In24": [11.28, 9.32, 10.26], "In25": [0.9, 8.18, 2.43], "In26": [9.08, 5.86, 3.3], "In27": [4.16, 5.62, 7.09], "In28": [4.38, 4.22, -1.17], "O30": [9.67, 7.98, 9.83], "O32": [10.83, 5.18, 7.24], "O33": [7.95, 0.45, 1.65], "O34": [9.11, 3.49, 1.03], "O36": [6.35, 3.52, 10.26], "O38": [3.69, 0.06, 8.54], "O39": [5.49, 7.26, 3.77], "O40": [9.12, 11.12, 10.03], "O41": [10.66, 9.99, 1.32], "O43": [4.19, 7.71, 7.19], "O44": [4.3, 4.88, 3.1], "O45": [3.93, 9.24, 4.99], "O46": [2.19, 10.51, 0.23], "O47": [7.46, 8.62, 1.23], "O50": [9.7, 8.6, 7.03], "O51": [1.99, 9.81, 3.24], "O55": [-0.07, 5.11, -0.03], "O56": [-0.1, 5.03, 4.17], "O57": [3.64, 7.97, 10.1], "O60": [8.36, 6.33, 7.9], "O61": [0.47, 7.91, 4.62], "O62": [8.23, 5.8, 10.86], "O65": [5.7, 6.21, 0.8], "O66": [0.29, 2.7, 0.05], "O67": [3.75, 0.93, 2.57], "O68": [1.97, 2.95, 2.4], "O69": [5.77, 6.01, 5.85], "O70": [6.73, 8.74, 6.38], "O71": [7.6, 3.2, 7.5], "O73": [10.76, 2.7, 5.41], "O75": [0.86, 10.61, 8.75], "O76": [4.51, 2.83, 8.08], "O77": [9.33, 3.48, 9.47], "O78": [7.27, 5.05, 2.98], "O79": [0.53, 0.28, 5.64], "O80": [6.77, 8.32, 9.6], "O83": [6.01, 10.32, 3.6], "O84": [8.5, 7.2, 4.71], "O85": [9.84, 7.28, 2.0], "O86": [5.85, 1.2, 6.4], "O88": [1.03, 7.58, 0.38], "Zn90": [7.93, 8.29, 7.98], "Zn91": [10.4, 7.01, 8.1], "Zn93": [0.44, 3.31, 3.47], "Zn94": [2.03, 3.82, 0.67], "Zn96": [5.11, 7.66, 8.89], "Zn98": [8.96, 9.42, 2.25], "Zn99": [1.82, 9.35, 5.19], "Zn102": [2.3, 1.28, 9.28], "Zn103": [4.6, 1.64, 0.75], "Zn104": [6.19, 8.61, 2.63], "P105": [10.06, 3.66, 10.8]}}]}